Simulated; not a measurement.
{"formula": "K2Cd2(SO4)3", "space_group": "P2_12_12_1", "property": "electric field gradients and quadrupole couplings", "method": {"name": "r²SCAN", "program": "dft", "known_error": "In our tests on 74 crystals, 83 quadrupole couplings of various elements lay typically 10% from the measured ones, and within 25% four times in five, though small ones can be far off."}, "notes": ["The gradients are for atoms at rest. Vzz is the tensor's principal value of largest size. A coupling is the size of eQVzz/h, for the isotope's tabulated quadrupole moment Q (Stone, IAEA, INDC(NDS)-0833, 2021). A site's number counts its element's sites in the structure's order.", "The remaining notes are on the crystal's structure and ground state.", "The gap in r²SCAN is typically 20 to 30% too narrow, by our tests."], "structure": {"cell": {"a": 10.165, "b": 10.211, "c": 10.307}, "sites": [["K", "4a", 0.0623, 0.0328, 0.0608], ["K", "4a", 0.1939, 0.33, 0.6853], ["Cd", "4a", 0.0723, 0.8959, 0.4096], ["Cd", "4a", 0.1686, 0.6967, 0.841], ["S", "4a", 0.0269, 0.2112, 0.3713], ["S", "4a", 0.132, 1.0006, 0.7147], ["S", "4a", 0.2504, 0.3871, 0.0055], ["O", "4a", 0.0136, 0.5793, 0.1758], ["O", "4a", 0.0308, 0.0981, 0.6826], ["O", "4a", 0.0385, 0.3024, 0.261], ["O", "4a", 0.074, 0.7615, 0.0382], ["O", "4a", 0.0761, 0.9009, 0.8043], ["O", "4a", 0.1177, 0.3301, 0.9882], ["O", "4a", 0.1571, 0.2015, 0.4357], ["O", "4a", 0.1553, 0.6902, 0.4269], ["O", "4a", 0.1798, 0.9336, 0.5957], ["O", "4a", 0.2078, 0.6092, 0.6428], ["O", "4a", 0.2447, 0.0683, 0.7758], ["O", "4a", 0.2449, 0.4764, 0.4565]], "relaxed_in": "r²SCAN", "starting_structure": "a measured one from the Crystallography Open Database"}, "values": {"sites": {"K1": {"Vzz_1e21_V_per_m2": -1.69, "asymmetry": 0.75, "Vzz_axis": "towards a neighbouring O", "isotope": "39K", "quadrupole_coupling_size_MHz": 2.46, "highest_NQR_line_MHz": 1.34}, "K2": {"Vzz_1e21_V_per_m2": -0.85, "asymmetry": 0.43, "Vzz_axis": "at 28° to its shortest bond (to O)", "isotope": "39K", "quadrupole_coupling_size_MHz": 1.24, "highest_NQR_line_MHz": 0.641}, "Cd1": {"Vzz_1e21_V_per_m2": -4.52, "asymmetry": 0.55}, "Cd2": {"Vzz_1e21_V_per_m2": -3.56, "asymmetry": 0.7}, "S1": {"Vzz_1e21_V_per_m2": 0.34, "asymmetry": 0.55, "isotope": "33S", "quadrupole_coupling_size_MHz": 0.567, "highest_NQR_line_MHz": 0.297}, "S2": {"Vzz_1e21_V_per_m2": 0.27, "asymmetry": 0.5, "isotope": "33S", "quadrupole_coupling_size_MHz": 0.447, "highest_NQR_line_MHz": 0.232}, "S3": {"Vzz_1e21_V_per_m2": -0.47, "asymmetry": 0.53, "isotope": "33S", "quadrupole_coupling_size_MHz": 0.788, "highest_NQR_line_MHz": 0.412}, "O1": {"Vzz_1e21_V_per_m2": 13.4, "asymmetry": 0.27, "isotope": "17O", "quadrupole_coupling_size_MHz": 8.29, "highest_NQR_line_MHz": 2.45}, "O2": {"Vzz_1e21_V_per_m2": 14.6, "asymmetry": 0.04, "isotope": "17O", "quadrupole_coupling_size_MHz": 9.04, "highest_NQR_line_MHz": 2.71}, "O3": {"Vzz_1e21_V_per_m2": 13.7, "asymmetry": 0.07, "isotope": "17O", "quadrupole_coupling_size_MHz": 8.5, "highest_NQR_line_MHz": 2.55}, "O4": {"Vzz_1e21_V_per_m2": 13.7, "asymmetry": 0.08, "isotope": "17O", "quadrupole_coupling_size_MHz": 8.46, "highest_NQR_line_MHz": 2.53}, "O5": {"Vzz_1e21_V_per_m2": 13.4, "asymmetry": 0.23, "isotope": "17O", "quadrupole_coupling_size_MHz": 8.32, "highest_NQR_line_MHz": 2.47}, "O6": {"Vzz_1e21_V_per_m2": 13.6, "asymmetry": 0.16, "isotope": "17O", "quadrupole_coupling_size_MHz": 8.42, "highest_NQR_line_MHz": 2.51}, "O7": {"Vzz_1e21_V_per_m2": 13.5, "asymmetry": 0.22, "isotope": "17O", "quadrupole_coupling_size_MHz": 8.35, "highest_NQR_line_MHz": 2.48}, "O8": {"Vzz_1e21_V_per_m2": 14.1, "asymmetry": 0.06, "isotope": "17O", "quadrupole_coupling_size_MHz": 8.76, "highest_NQR_line_MHz": 2.63}, "O9": {"Vzz_1e21_V_per_m2": 13.9, "asymmetry": 0.26, "isotope": "17O", "quadrupole_coupling_size_MHz": 8.62, "highest_NQR_line_MHz": 2.55}, "O10": {"Vzz_1e21_V_per_m2": 14.7, "asymmetry": 0.08, "isotope": "17O", "quadrupole_coupling_size_MHz": 9.11, "highest_NQR_line_MHz": 2.73}, "O11": {"Vzz_1e21_V_per_m2": 14.4, "asymmetry": 0.03, "isotope": "17O", "quadrupole_coupling_size_MHz": 8.94, "highest_NQR_line_MHz": 2.68}, "O12": {"Vzz_1e21_V_per_m2": 14.3, "asymmetry": 0.1, "isotope": "17O", "quadrupole_coupling_size_MHz": 8.88, "highest_NQR_line_MHz": 2.66}}}, "ground_state": {"method": "r²SCAN", "program": "dft", "energy_above_hull_meV_per_atom": 0, "magnetic_order": "none"}, "run_times": {"this_property": ["r²SCAN single point with electric field gradients (76 atoms, 36 k-points): 38 s on 16 vCPUs (AMD EPYC)."]}}